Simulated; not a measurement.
{"formula": "Mn3Pt12Au", "space_group": "P4/mmm", "property": "electric field gradients and quadrupole couplings", "method": {"name": "r²SCAN", "program": "dft", "known_error": "These runs use the DFT code's usual PAW data, as the ground state did."}, "notes": ["The gradients are for atoms at rest. Vzz is the tensor's principal value of largest size. A coupling is the size of eQVzz/h, for the isotope's tabulated quadrupole moment Q (Stone, IAEA, INDC(NDS)-0833, 2021). A site's number counts its element's sites in the structure's order.", "Spin–orbit coupling is left out, which can move the gradients at and beside Pt and Au. In our tests it moved some heavy elements' by next to nothing, and Bi's in Bi₂Se₃ by over half.", "The gradients are those of the magnetic state, whose order, uneven filling of the orbitals or slight distortion can give a site a gradient or an asymmetry that the structure's symmetry forbids. Where it makes a site's atoms differ, the largest is given. An NQR line leaves out the hyperfine field of that order, which would split it.", "The remaining notes are on the crystal's structure and ground state.", "r²SCAN can give a metal moments that are too large, or that the real one lacks, and can choose the wrong order."], "caution": "Some of these results are doubtful; see the notes after them.", "values": {"sites": {"Mn1": {"Vzz_1e21_V_per_m2": 0.07, "asymmetry": 0.0, "isotope": "55Mn", "quadrupole_coupling_size_MHz": 0.58, "highest_NQR_line_MHz": 0.174}, "Mn2": {"Vzz_1e21_V_per_m2": -0.38, "asymmetry": 0.0, "isotope": "55Mn", "quadrupole_coupling_size_MHz": 3.03, "highest_NQR_line_MHz": 0.91}, "Pt1": {"Vzz_1e21_V_per_m2": -2.15, "asymmetry": 0.0}, "Pt2": {"Vzz_1e21_V_per_m2": 5.53, "asymmetry": 0.0}, "Pt3": {"Vzz_1e21_V_per_m2": -3.68, "asymmetry": 0.0}, "Pt4": {"Vzz_1e21_V_per_m2": -2.44, "asymmetry": 0.22}, "Pt5": {"Vzz_1e21_V_per_m2": -1.67, "asymmetry": 0.32}, "Au": {"Vzz_1e21_V_per_m2": 3.71, "asymmetry": 0.0, "Vzz_axis": "along c", "isotope": "197Au", "quadrupole_coupling_size_MHz": 49.0, "highest_NQR_line_MHz": 24.5}}}, "structure": {"cell": {"a": 3.921, "c": 15.783}, "sites": [["Mn", "1a", 0, 0, 0], ["Mn", "2g", 0, 0, 0.2474], ["Pt", "1c", 0.5, 0.5, 0], ["Pt", "1d", 0.5, 0.5, 0.5], ["Pt", "2h", 0.5, 0.5, 0.2465], ["Pt", "4i", 0, 0.5, 0.1234], ["Pt", "4i", 0, 0.5, 0.3691], ["Au", "1b", 0, 0, 0.5]], "relaxed_in": "r²SCAN", "starting_structure": "a calculated one from the Alexandria database"}, "ground_state": {"method": "r²SCAN", "program": "dft", "energy_above_hull_meV_per_atom": 17, "magnetic_order": "antiferromagnetic", "kind_of_order_is_decided_in_this_method": false}, "notes_on_the_results": {"notes": ["At Au, a coarser mesh of k-points changes the gradient by 7%.", "By Löwdin's projections in the DFT code, Au's d orbitals hold 9.66 electrons, and dxy + dx²−y² − (dxz + dyz)/2 − dz² is −0.01, with z along the axis of Vzz. These counts move charge from anions to cations, so they compare only between sites with like neighbours, and to about 0.03 electron. A positive imbalance makes Vzz more positive, but uneven p orbitals, which aren't counted, often outweigh it.", "The gradient at Pt1, Pt2, Pt3, Pt4 and Pt5 is what is left of large parts that cancel.", "The gradient at Au is less sure than the known error says. Those of linear gold(I) were 11 to 38% too small, and those of square-planar gold(III) up to 1.9 mm/s off, most of all where the measured one is near zero.", "At Mn1, Mn2, Pt1, Pt2, Pt3, Pt4 and Pt5, a coarser mesh of k-points may change the gradient by up to a quarter, or by 0.04 × 10²¹ V/m² where it is small.", "We haven't compared a gradient at Pt1, Pt2, Pt3, Pt4 and Pt5 with measurement, so the known error doesn't cover it.", "The remaining notes are on the crystal's structure and ground state.", "The magnetic order is undecided, since the lowest states are too close to rank with confidence."]}, "run_times": {"this_property": ["r²SCAN single point with electric field gradients (32 atoms, 196 k-points, spin-polarised): 3.6 min on 16 vCPUs (Intel Xeon).", "r²SCAN single point with electric field gradients on a coarser k-mesh as a check (32 atoms, 128 k-points, spin-polarised): 4.4 min on 16 vCPUs (Intel Xeon).", "r²SCAN single point (32 atoms, 576 k-points, spin-polarised): 7.0 min on 16 vCPUs (Intel Xeon).", "Together these used 4.0 vCPU-hours."]}}